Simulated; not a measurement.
{"series": "Al(C2H5)2(CH3)*, on the clean faces of conductors", "what_changes": "the face", "about": "These values are gathered from the members' own records, and the series may have further members that aren't given here. A pair of members is compared in the methods that have both. The methods disagree on it if two put it in opposite orders, each by more than any stated margin, and it's otherwise too close to tell if one is within that margin. Signs are counted likewise. A percentage is null where the mean size is within the margin. Agreement between methods doesn't show that they're right.", "quantities": [{"quantity": "the energy of Al(C2H5)2(CH3)(g) → Al(C2H5)2(CH3)*, in eV", "methods_and_checks": ["Plane-wave PAW DFT. rev-vdW-DF2 made the structures and vibrations, from starts that learned potentials proposed, and r²SCAN+rVV10, optB88-vdW and RPBE are single points on those structures. optB88-vdW is close kin to rev-vdW-DF2, so their agreement shows little, and RPBE has no dispersion, so it binds large fragments too weakly. A star marks what is adsorbed. Each fragment is alone in its cell on a clean face, where a film that grows is crowded and rough. Energies are electronic, with no zero-point energy unless they say so. Against 9 binding energies of H, O and small molecules on Ru, Rh and Ir, derived from measurements, the mean absolute error was 0.33 eV (29% of the mean size) in rev-vdW-DF2, 0.49 (43%) in r²SCAN+rVV10, 0.33 (29%) in optB88-vdW and 0.29 (25%) in RPBE. In rev-vdW-DF2, all of them were too strong. RPBE's error is mostly that of NH₃ and two alkanes, which it binds too weakly or not at all. In rev-vdW-DF2, 7 differences between them of over 0.2 eV (0.61 on average) were 25% off, and 100% had the right sign. So rev-vdW-DF2 missed our pass mark (0.2 eV and 25%, with differences under 50% off and 85% right in sign). Trends between faces are barely tested. No measured case had a halogen, a precursor or a large ligand, or was on Mo or a compound. In all 26 whole reactions that were checked against tabulated enthalpies (of metal halides, carbonyls and RuO₄), all four methods put the way from the gaseous precursor to the film too far uphill, by a mean 1.6 to 1.9 eV a molecule (47% to 57% of the mean size). Their spread doesn't show this error, and how it's shared among the steps is unknown."], "members": [{"member": "Al₃Ta(110)", "rev-vdW-DF2": -1.35, "r²SCAN+rVV10": -1.54, "optB88-vdW": -1.31, "RPBE": -0.15}, {"member": "Al₃Ti(110)", "note": "In DFT 6 of its 7 starts didn't stay whole, and the lowest of those became Al(C2H5)* + C2H5* + CH3*, so this minimum may be a high and short-lived one, whose energy is no guide to how strongly the face binds it.", "rev-vdW-DF2": -1.09, "r²SCAN+rVV10": -1.26, "optB88-vdW": -1.05, "RPBE": 0.05}], "agreement": {"margin": 0.05, "all methods but RPBE": {"on_each_member's_sign": {"agree": 2, "disagree": 0}, "on_each_pair's_order": {"agree": 1, "disagree": 0}}, "all methods": {"on_each_member's_sign": {"agree": 1, "disagree": 0, "too_close_to_tell": 1}, "on_each_pair's_order": {"agree": 1, "disagree": 0}}, "r²SCAN+rVV10 against rev-vdW-DF2": {"on_each_member's_sign": {"agree": 2, "disagree": 0}, "on_each_pair's_order": {"agree": 1, "disagree": 0}, "mean_difference": -0.18, "mean_absolute_difference_as_percent_of_the_mean_size": 14.8, "mean_absolute_difference_in_changes_between_members_as_percent_of_their_mean_size": 7.7}, "optB88-vdW against rev-vdW-DF2": {"on_each_member's_sign": {"agree": 2, "disagree": 0}, "on_each_pair's_order": {"agree": 1, "disagree": 0}, "mean_difference": 0.04, "mean_absolute_difference_as_percent_of_the_mean_size": 3.3, "mean_absolute_difference_in_changes_between_members_as_percent_of_their_mean_size": 0.0}, "RPBE against rev-vdW-DF2": {"on_each_member's_sign": {"agree": 1, "disagree": 0, "too_close_to_tell": 1}, "on_each_pair's_order": {"agree": 1, "disagree": 0}, "mean_difference": 1.17, "mean_absolute_difference_as_percent_of_the_mean_size": 95.9, "mean_absolute_difference_in_changes_between_members_as_percent_of_their_mean_size": 23.1}}}]}